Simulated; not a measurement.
{"formula": "CuAlTe2", "space_group": "I-42d", "property": "Seebeck coefficient against doping and temperature", "of": {"carriers": "electrons"}, "method": {"name": "Boltzmann equation at a constant relaxation time, on HSE06's bands with spin–orbit coupling, as our own script fitted them to its levels and r²SCAN's", "program": "The DFT code and BoltzTraP2 26.3.1", "known_error": "In our only tests with gaps over 1 eV in r²SCAN, on three oxides and TiCoSb, whose gaps reach 2.2 eV, it fell short of all 14 measured coefficients, typically by a third."}, "notes": ["BoltzTraP2 interpolated the bands from 295 k-points that symmetry leaves distinct, and misses further points near the edges by about 2 meV.", "Each mass is that of one parabolic band with as many electrons and the same conductivity or Seebeck coefficient.", "The values without an axis are for grains of all orientations side by side.", "While one sign of carrier conducts, the coefficient depends on how the relaxation time changes with energy, and not on its length. The second set of values has scattering in proportion to the density of states, which in doped crystals missed measurements by more, nearly always falling short, and sometimes had the wrong sign.", "Doping only moves the Fermi level in the static crystal's bands, which is crude at 10²¹ per cm³. Phonon drag and polarons are left out, and whether the crystal can be so doped or so heated isn't calculated.", "The remaining notes are on the crystal's structure and ground state.", "r²SCAN+rVV10 puts Cu's and Ag's filled d levels too high, so such a compound's gap is typically 0.6 to 1.1 eV too narrow, and can close.", "With spin–orbit coupling a gap in r²SCAN+rVV10 is usually too narrow, so it needn't be nearer the real one than the gap without."], "caution": "Some of these results are doubtful; see the notes after them.", "structure": {"cell": {"a": 6.015, "c": 11.953}, "sites": [["Cu", "4a", 0, 0, 0], ["Al", "4b", 0, 0, 0.5], ["Te", "8d", 0.2408, 0.25, 0.125]], "relaxed_in": "r²SCAN+rVV10", "starting_structure": "a calculated one from the Materials Project"}, "values": {"net_doping_per_cm3": [1e+18, 1e+19, 1e+20, 1e+21], "seebeck_coefficient_microvolt_per_K": {"300 K": [-525, -332, -171, -65], "600 K": [-658, -461, -273, -116], "900 K": [-724, -526, -331, -154]}, "seebeck_coefficient_with_scattering_by_density_of_states_microvolt_per_K": {"300 K": [-415, -226, -90, -36], "600 K": [-553, -357, -180, -64], "900 K": [-630, -432, -243, -92]}, "seebeck_coefficient_by_axis_microvolt_per_K": {"a": {"300 K": [-531, -339, -179, -67], "600 K": [-667, -470, -280, -119], "900 K": [-730, -532, -337, -157]}, "c": {"300 K": [-514, -321, -156, -61], "600 K": [-642, -445, -258, -110], "900 K": [-710, -512, -318, -145]}}, "conductivity_over_relaxation_time_1e18_per_ohm_m_s": {"300 K": [0.068, 0.67, 6.2, 58], "600 K": [0.061, 0.61, 6.0, 56], "900 K": [0.057, 0.57, 5.6, 53]}, "conductivity_over_relaxation_time_by_axis_1e18_per_ohm_m_s": {"a": {"300 K": [0.061, 0.6, 5.8, 61], "600 K": [0.059, 0.59, 5.9, 58], "900 K": [0.057, 0.57, 5.7, 55]}, "c": {"300 K": [0.08, 0.79, 7.0, 54], "600 K": [0.064, 0.64, 6.1, 52], "900 K": [0.056, 0.56, 5.5, 48]}}, "fermi_level_above_the_conduction_band_bottom_eV": {"300 K": [-0.08, -0.02, 0.06, 0.21], "600 K": [-0.24, -0.12, 0.01, 0.2], "900 K": [-0.43, -0.25, -0.06, 0.17]}, "conductivity_mass_in_electron_masses": {"300 K": [0.42, 0.42, 0.46, 0.48], "600 K": [0.46, 0.47, 0.47, 0.5], "900 K": [0.5, 0.5, 0.5, 0.53]}, "seebeck_mass_in_electron_masses": {"300 K": [1.3, 1.3, 1.6, 2.2], "600 K": [1.8, 1.8, 1.9, 2.2], "900 K": [2.0, 2.0, 2.0, 2.1]}, "highest_power_factor_over_relaxation_time_1e10_W_per_m_K2_s": {"300 K": 26, "600 K": 77, "900 K": 120}, "doping_at_that_power_factor_per_cm3": {"300 K": 6e+20, "600 K": 9e+20, "900 K": 1e+21}, "seebeck_coefficient_at_that_power_factor_microvolt_per_K": {"300 K": -83, "600 K": -126, "900 K": -154}, "with_a_coefficient_of_at_least_100_microvolt_per_K": {"highest_power_factor_over_relaxation_time_1e10_W_per_m_K2_s": {"300 K": 25}, "doping_at_that_power_factor_per_cm3": {"300 K": 4e+20}, "seebeck_coefficient_at_that_power_factor_microvolt_per_K": {"300 K": -101}}, "gap_of_these_bands_eV": 2.07}, "ground_state": {"method": "r²SCAN+rVV10", "program": "dft", "energy_above_hull_meV_per_atom": 0, "magnetic_order": "none"}, "notes_on_the_results": {"notes": ["The bands are r²SCAN's, corrected by a fit to HSE06's own levels at 41 k-points. Near the edges the fit misses a point that is left out of it by about 2 meV, on average.", "The bands have a gap of 2.07 eV, against a gap of 1.57 eV in r²SCAN with spin–orbit coupling.", "Within 0.3 eV of their bottom, the conduction bands have minima at a point near k = (0.08, 0, 1) (4 valleys, with one spin), at Γ (one valley, 0.01 eV higher), at a point near k = (0.11, 0, 1) (4 valleys, with one spin, 0.02 eV higher), at Γ (one valley, 0.04 eV higher) and further off at other points. Here k is in the reciprocal axes of the conventional cell. Valleys with a barrier of under 15 meV between them count as one. Where the coupling parts the spins, a valley that is named for a point may lie beside it.", "The highest power factor is sought among the dopings of 10¹⁷ to 10²¹ per cm³ that give the coefficient the carriers' own sign, and leave the Fermi level within 0.5 eV of the gap. At 900 K it is still rising at one of those limits. At 300 K its coefficient is under 100 μV/K in size, so the carriers' own conduction of heat would leave a poor thermoelectric."]}, "run_times": {"this_property": ["r²SCAN single point, 2 runs (8 atoms): 5 s (75 k-points) and 18 s (200 k-points) on 4 vCPUs.", "r²SCAN single point with band energies, 2 runs (8 atoms, 75 k-points): 21 s (bands at 27 k-points) and 30 s (bands at 49 k-points) on 4 vCPUs (Intel Xeon).", "r²SCAN+SOC single point with band energies, 5 runs (8 atoms, 75 k-points): from 16 s (bands at 19 k-points) to 2.4 min (bands at 117 k-points) on 16 vCPUs, summing to 5.4 min.", "r²SCAN+SOC single point with band energies, 3 runs (8 atoms, 75 k-points): from 39 s (bands at 2 k-points) to 47 s (bands at 5 k-points) on 4 vCPUs (AMD EPYC), summing to 2.1 min.", "Gaussian-process model of a hybrid's correction to the bands, 3 runs: 2 to 3 s each on 4 vCPUs (AMD EPYC), summing to 7 s.", "HSE06+SOC single point with band energies, 2 runs (8 atoms, 16 k-points, light settings): 4.7 min (bands at 16 k-points) and 6.7 min (bands at 20 k-points) on 16 vCPUs (AMD EPYC).", "BoltzTraP2, band interpolation and Boltzmann transport (8 atoms, 18 bands, 295 irreducible k-points): 14 s on 4 vCPUs (AMD EPYC).", "BoltzTraP2, band interpolation and search for valleys (8 atoms, 18 bands, 295 irreducible k-points): 12 s on 4 vCPUs (AMD EPYC).", "Together these used 4.7 vCPU-hours."]}}